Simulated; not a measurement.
{"formula": "Sr3CaPtO6", "space_group": "R-3c", "property": "relaxed structure and formation energy", "method": {"name": "r²SCAN", "program": "dft", "known_error": "On oxides and halides in our tests, it missed measured formation enthalpies by 0.07 eV per atom and volumes by 1% on average. Its competing phases and elements may have used one too. Put on one zero, their energies agreed within 0.13 meV per atom in nine of ten, but about one magnetic run in fifty ended in another state."}, "notes": ["A learned potential took the relaxation's first steps, and DFT finished it. No distortion of lower symmetry was looked for, except any that an order of spins or orbitals brings, so the crystal may be unstable against one.", "The values with spin–orbit coupling rest on a further run, with no atom moved. All the others leave it out.", "The hull is built from a list of measured and predicted phases of these elements, in the same method. Most of those were relaxed by a learned potential and then loosely by DFT, which in a few left the potential's cell as it was.", "In our tests the cohesive energies of 22 transition metals missed by 0.4 eV per atom on average, and a compound carries its elements' errors in proportion.", "The formation energy is relative to fcc Sr (ferromagnetic in r²SCAN, unlike the real metal; the moments lower that metal by about 8 meV per Sr atom), fcc Ca, fcc Pt and O₂ molecules.", "Our list of phases has no other structure of this formula, so none was compared.", "In our tests on compounds of Rh, Ir, Pd, Pt or Au with oxygen or a halogen, the gap in r²SCAN was typically 30 to 50% narrower than HSE06's, which may itself be too wide."], "structure": {"cell": {"a": 9.733, "c": 11.504}, "sites": [["Sr", "18e", 0.3652, 0, 0.25], ["Ca", "6a", 0, 0, 0.25], ["Pt", "6b", 0, 0, 0], ["O", "36f", 0.0242, 0.1802, 0.3938]], "relaxed_in": "r²SCAN", "before_relaxation": {"source": "a guess, made by putting other elements into another crystal's structure, and relaxing or resizing it with learned potentials", "space_group": "R-3c", "cell": {"a": 9.742, "c": 11.499}, "sites": [["Sr", "18e", 0.3648, 0, 0.25], ["Ca", "6a", 0, 0, 0.25], ["Pt", "6b", 0, 0, 0], ["O", "36f", 0.0242, 0.1802, 0.3939]]}}, "values": {"formation_energy_eV_per_atom": -2.564, "energy_above_hull_meV_per_atom": 0, "cohesive_energy_eV_per_atom": 5.31, "band_gap_eV": 2.83, "gap_is_direct": true, "least_direct_gap_eV": 2.83, "density_g_per_cm3": 6.27, "volume_Å3_per_atom": 14.3, "magnetic_order": "none", "formation_energy_with_spin_orbit_eV_per_atom": -2.571, "band_gap_with_spin_orbit_eV": 2.81, "least_direct_gap_with_spin_orbit_eV": 2.81, "dimensions_of_bonding": 3, "is_polar": false, "nearest_neighbours_Å": {"Pt–O": 2.05, "Ca–O": 2.34, "Sr–O": 2.54}, "neighbours": {"Sr": "8 O at 2.54 to 2.76 Å", "Ca": "6 O at 2.34 Å [distorted CaO₆ trigonal prism]", "Pt": "6 O at 2.05 Å [PtO₆ octahedron]", "O": "1 Pt at 2.05 Å, 1 Ca at 2.34 Å and 4 Sr at 2.54 to 2.76 Å"}, "shortest_distances_of_other_pairs_Å": {"Ca–Pt": 2.88, "Sr–Pt": 3.25, "Sr–Ca": 3.55, "Sr–Sr": 3.65}, "lowest_mixture_of_other_formulas": [{"formula": "Sr7CaPt2O12", "space_group": "R32", "share_of_atoms": 0.857, "formation_energy_eV_per_atom": -2.524, "structure_is_by_analogy": true}, {"formula": "Ca6PtO8", "space_group": "Fm-3m", "share_of_atoms": 0.097, "formation_energy_eV_per_atom": -2.756, "structure_is_by_analogy": true}, {"formula": "Ca2PtO4", "space_group": "Pbam", "share_of_atoms": 0.045, "formation_energy_eV_per_atom": -2.213, "structure_is_from": "OQMD"}], "energy_above_that_mixture_meV_per_atom": -32}, "notes_on_the_results": {"notes": ["Through its 8 O, Sr shares faces with 4 Sr and 2 Pt, edges with 4 Sr and 3 Ca, and corners with 4 Sr, 2 Ca and 2 Pt. Through its 6 O, Ca shares faces with 2 Pt, edges with 9 Sr, and corners with 6 Sr. Through its 6 O, Pt shares faces with 6 Sr and 2 Ca, and corners with 6 Sr.", "The relaxed crystal is itself among the listed phases, one built by analogy with a form of Sr₃MgPtO₆.", "No moments survive from a start with parallel spins.", "The band gap is direct, at Γ. The conduction bands are as low at a point near k = (0.33, 0, 0.58), to within 0.01 eV. Here k is in the reciprocal axes of the conventional cell."]}, "run_times": {"relaxation_and_ground_state": ["The learned potential PET-MAD, first guess at the structure, which DFT may not use (22 atoms): 12 s on 4 vCPUs (Intel Xeon).", "r²SCAN single point, 3 runs (22 atoms): from 10 s (3×3×3 k-mesh) to 20 s (128 k-points) on 4 vCPUs (AMD EPYC), summing to 45 s.", "r²SCAN relaxation (22 atoms, 32 k-points, 4 steps): 14 s on 4 vCPUs (AMD EPYC).", "r²SCAN single point with band energies (22 atoms, 32 k-points, bands at 43 k-points): 12 s on 16 vCPUs (AMD EPYC).", "r²SCAN single point with band energies (22 atoms, 32 k-points, bands at 16 k-points): 18 s on 4 vCPUs (AMD EPYC).", "r²SCAN+SOC single point with band energies, 2 runs (22 atoms, 3×3×3 k-mesh, bands at 9 k-points): 15 to 16 s each on 16 vCPUs (AMD EPYC).", "Together these used 17 vCPU-minutes."]}}